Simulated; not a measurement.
{"formula": "Rb4HgPu3S8", "space_group": "R-3m", "property": "relaxed structure and formation energy", "method": {"name": "r²SCAN+rVV10", "program": "dft", "known_error": "On compounds of Pa to Cm in our tests, with or without rVV10, it missed over 50 measured formation enthalpies by 0.07 to 0.08 eV per atom and 147 volumes by 2.2% on average."}, "notes": ["A learned potential took the relaxation's first steps, and DFT finished it. No distortion of lower symmetry was looked for, except any that an order of spins or orbitals brings, so the crystal may be unstable against one.", "The values with spin–orbit coupling rest on a further run, with no atom moved and the spins started along c. All the others leave it out. With Pa to Cm we haven't tested the coupling's effect on the formation energy against measurement, and it can differ much between functionals and between programs.", "The hull is built from a list of measured and predicted phases of these elements, in the same method. Most of those were relaxed by a learned potential and then loosely by DFT, which in a few left the potential's cell as it was.", "In our tests the cohesive energies of Th to Cm missed by up to 1 eV per atom.", "The density takes Pu's mass number as 244.", "The states at the Fermi level are averaged over about 0.1 eV.", "A label such as Rb1 counts that element's sites, in the structure's order.", "Our list of phases has no other structure of this formula, so none was compared.", "A partly filled 5f shell has several states in r²SCAN, and a calculation can end in one that is up to 0.1 eV per atom above the lowest, with another gap and another ranking of the magnetic orders.", "The moments on plutonium are the spins alone, without the orbital moment, which opposes the spin and is usually as large or larger. The real moments on plutonium, and their order, may be quite different, or they may vanish. With five 5f electrons plutonium's real moment is about 1 μB at most, and with six it is zero, so a larger spin here doesn't mean a larger real moment.", "Plutonium has no stable isotope, so this crystal is radioactive.", "r²SCAN+rVV10 can give a metal moments that are too large, or that the real one lacks, and can choose the wrong order."], "caution": "Some of these results are doubtful; see the notes after them.", "values": {"formation_energy_eV_per_atom": -1.621, "energy_above_hull_meV_per_atom": 32, "cohesive_energy_eV_per_atom": 4.11, "band_gap_eV": 0.0, "states_at_fermi_level_per_eV_per_atom": 0.58, "unenhanced_sommerfeld_coefficient_mJ_per_K2_per_mol_of_atoms": 1.36, "density_g_per_cm3": 5.75, "volume_Å3_per_atom": 27.62, "magnetic_order": "ferromagnetic", "kind_of_order_is_decided_in_this_method": false, "net_moment_μB_per_formula_unit": 14.0, "formation_energy_with_spin_orbit_eV_per_atom": -1.615, "band_gap_with_spin_orbit_eV": 0.0, "states_at_fermi_level_with_spin_orbit_per_eV_per_atom": 0.74, "dimensions_of_bonding": 3, "is_polar": false, "nearest_neighbours_Å": {"Pu–S": 2.77, "Hg–S": 2.82, "Rb–S": 3.29}, "neighbours": {"Rb1": "6 S at 3.29 Å [RbS₆ octahedron, angles 76 to 104°]", "Rb2": "6 S (2 at 3.30 and 4 at 3.33 Å) [RbS₆ octahedron, angles 76 to 104°]", "Hg": "6 S at 2.82 Å [HgS₆ octahedron, angles 85 to 95°]", "Pu": "6 S (4 at 2.77 and 2 at 2.80 Å) [PuS₆ octahedron, angles 85 to 95°]", "S1": "3 Pu at 2.80 Å and 3 Rb at 3.30 Å", "S2": "2 Pu at 2.77 Å, 1 Hg at 2.82 Å and 3 Rb (1 at 3.29 and 2 at 3.33 Å)"}, "lowest_mixture_of_other_formulas": [{"formula": "RbPuS2", "space_group": "R-3m", "share_of_atoms": 0.583, "formation_energy_eV_per_atom": -1.953, "structure_is_by_analogy": true}, {"formula": "Rb2Hg3S4", "space_group": "Ibam", "share_of_atoms": 0.188, "formation_energy_eV_per_atom": -0.713, "structure_is_by_analogy": true}, {"formula": "Rb2PuS3", "space_group": "C2/m", "share_of_atoms": 0.167, "formation_energy_eV_per_atom": -1.693, "structure_is_from": "Alexandria"}, {"formula": "RbPu2S6", "space_group": "Immm", "share_of_atoms": 0.062, "formation_energy_eV_per_atom": -1.566, "structure_is_by_analogy": true}], "energy_above_that_mixture_meV_per_atom": 32}, "structure": {"cell": {"a": 8.207, "c": 22.724}, "sites": [["Rb", "3a", 0, 0, 0], ["Rb", "9e", 0.5, 0, 0], ["Hg", "3b", 0, 0, 0.5], ["Pu", "9d", 0.5, 0, 0.5], ["S", "6c", 0, 0, 0.2322], ["S", "18h", 0.164, 0.836, 0.102]], "relaxed_in": "r²SCAN+rVV10", "before_relaxation": {"source": "a calculated one from the Alexandria database", "space_group": "R-3m", "cell": {"a": 8.274, "c": 22.859}, "sites": [["Rb", "3a", 0, 0, 0], ["Rb", "9e", 0.5, 0, 0], ["Hg", "3b", 0, 0, 0.5], ["Pu", "9d", 0.5, 0, 0.5], ["S", "6c", 0, 0, 0.2296], ["S", "18h", 0.1609, 0.8391, 0.1031]]}}, "notes_on_the_results": {"notes": ["Through its 6 S, Hg shares edges with 6 Pu. Through its 6 S, Pu shares edges with 2 Hg and 4 Pu. That count leaves out Rb.", "The formation energy is relative to bcc Rb, solid Hg, distorted δ-Pu (not its usual form, antiferromagnetic in r²SCAN+rVV10, unlike the real metal) and orthorhombic S₈.", "The magnetic order is undecided, since the lowest states are too close to rank with confidence.", "Any gap is under 0.05 eV. Its Fermi level lies less than 0.1 eV below a gap of about 0.3 eV, with 1 hole between them for every 16 atoms. r²SCAN puts the filled 5f levels of plutonium too high and the empty ones too low, which can close a gap, and then makes its magnetic order unreliable.", "Spin–orbit coupling's change in the states at the Fermi level is so large that it may come from a sharp peak in the density of states, and is then unreliable."]}, "run_times": {"relaxation_and_ground_state": ["The learned potential PET-OMat, first guess at the structure, which DFT may not use (16 atoms): 8 s on 4 vCPUs (Intel Xeon).", "r²SCAN+rVV10 single point (16 atoms, 25 k-points, spin-polarised): 2.8 min on 4 vCPUs (Intel Xeon).", "r²SCAN+rVV10 single point, 8 runs (spin-polarised, light settings): from 31 s (16 atoms, 98 k-points) to 15 min (32 atoms, 54 k-points) on 16 vCPUs (Intel Xeon), summing to 39 min.", "r²SCAN+rVV10 single point (64 atoms, 128 k-points, spin-polarised): 23 min on 32 vCPUs (Intel Xeon).", "r²SCAN+rVV10 relaxation, 5 runs (spin-polarised): from 4.1 min (16 atoms, 448 k-points, 2 steps) to 59 min (64 atoms, 24 k-points, 9 steps) on 16 vCPUs (Intel Xeon), summing to 88 min.", "r²SCAN+rVV10 single point with band energies, 2 runs (16 atoms, 8×8×8 k-mesh, spin-polarised): 2.2 min (bands at 19 k-points) and 3.3 min (bands at 65 k-points) on 16 vCPUs (Intel Xeon).", "r²SCAN+rVV10 single point with density of states (16 atoms, 50 k-points, 400-point k-mesh for the density of states, spin-polarised): 57 s on 16 vCPUs (Intel Xeon).", "r²SCAN+rVV10+SOC single point with density of states (16 atoms, 50 k-points, 400-point k-mesh for the density of states): 5.2 min on 16 vCPUs (AMD EPYC).", "Together these used 50 vCPU-hours."]}}